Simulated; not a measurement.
{"formula": "SrAu10Ga2", "space_group": "Fmmm", "property": "relaxed structure and formation energy", "method": {"name": "r²SCAN", "program": "dft", "known_error": "On alloys and other crystals with few anions or none in our tests, it missed measured formation enthalpies by 0.05 eV per atom and volumes by 1.5% on average. Its competing phases and elements may have used any of our builds. Put on one zero, their energies agreed within 0.13 meV per atom in nine of ten, but about one magnetic run in fifty ended in another state."}, "notes": ["A learned potential took the relaxation's first steps, and DFT finished it. No distortion of lower symmetry was looked for, except any that an order of spins or orbitals brings, so the crystal may be unstable against one.", "The values with spin–orbit coupling rest on a further run, with no atom moved. All the others leave it out.", "The hull is built from a list of measured and predicted phases of these elements, in the same method. Most of those were relaxed by a learned potential and then loosely by DFT, which in a few left the potential's cell as it was.", "In our tests the cohesive energies of 22 transition metals missed by 0.4 eV per atom on average, and a compound carries its elements' errors in proportion.", "The states at the Fermi level are averaged over about 0.1 eV.", "A label such as Au1 counts that element's sites, in the structure's order.", "The formation energy is relative to fcc Sr (ferromagnetic in r²SCAN, unlike the real metal; the moments lower that metal by about 8 meV per Sr atom), fcc Au and α-Ga.", "Our list of phases has no other structure of this formula, so none was compared."], "structure": {"cell": {"a": 5.521, "b": 12.4, "c": 14.514}, "sites": [["Sr", "4a", 0, 0, 0], ["Au", "8e", 0.25, 0.25, 0], ["Au", "16m", 0, 0.1134, 0.3778], ["Au", "16m", 0, 0.1628, 0.1701], ["Ga", "8d", 0.25, 0, 0.25]], "relaxed_in": "r²SCAN", "before_relaxation": {"source": "a calculated one from the Alexandria database", "space_group": "Fmmm", "cell": {"a": 5.582, "b": 12.796, "c": 14.277}, "sites": [["Sr", "4a", 0, 0, 0], ["Au", "8e", 0.25, 0.25, 0], ["Au", "16m", 0, 0.1105, 0.3816], ["Au", "16m", 0, 0.1651, 0.1725], ["Ga", "8d", 0.25, 0, 0.25]]}}, "values": {"formation_energy_eV_per_atom": -0.258, "energy_above_hull_meV_per_atom": 36, "cohesive_energy_eV_per_atom": 3.47, "band_gap_eV": 0.0, "states_at_fermi_level_per_eV_per_atom": 0.26, "unenhanced_sommerfeld_coefficient_mJ_per_K2_per_mol_of_atoms": 0.62, "density_g_per_cm3": 14.68, "volume_Å3_per_atom": 19.11, "magnetic_order": "none", "formation_energy_with_spin_orbit_eV_per_atom": -0.256, "band_gap_with_spin_orbit_eV": 0.0, "states_at_fermi_level_with_spin_orbit_per_eV_per_atom": 0.27, "dimensions_of_bonding": 3, "is_polar": false, "nearest_neighbours_Å": {"Au–Ga": 2.71, "Au–Au": 2.76, "Sr–Au": 3.19}, "neighbours": {"Sr": "16 Au (4 at 3.19, 4 at 3.39 and 8 at 3.57 Å)", "Au1": "10 Au (2 at 2.76, 4 at 2.81 and 4 at 3.03 Å) and 2 Sr at 3.39 Å [distorted icosahedron]", "Au2": "2 Ga at 2.71 Å, 7 Au at 2.81 to 3.08 Å and 2 Sr at 3.57 Å [1 more Au at 3.55 Å]", "Au3": "2 Ga at 2.71 Å, 11 Au at 2.86 to 3.61 Å and 1 Sr at 3.19 Å", "Ga": "8 Au at 2.71 Å and 2 Ga at 2.76 Å"}, "shortest_distances_of_other_pairs_Å": {"Sr–Ga": 3.88}, "lowest_mixture_of_other_formulas": [{"formula": "SrAu5", "space_group": "P6/mmm", "share_of_atoms": 0.462, "formation_energy_eV_per_atom": -0.482, "structure_is_from": "the Materials Project"}, {"formula": "Au3Ga2", "space_group": "Pnma", "share_of_atoms": 0.385, "formation_energy_eV_per_atom": -0.187, "structure_is_from": "Alexandria"}, {"formula": "Au", "share_of_atoms": 0.154}], "energy_above_that_mixture_meV_per_atom": 36}, "notes_on_the_results": {"notes": ["No lower state came from starting with parallel spins."]}, "run_times": {"relaxation_and_ground_state": ["The learned potential PET-MAD, first guess at the structure, which DFT may not use (13 atoms): 13 s on 4 vCPUs (AMD EPYC).", "r²SCAN single point, 2 runs (13 atoms): 18 s (32 k-points, spin-polarised) and 33 s (160 k-points, light settings) on 4 vCPUs (Intel Xeon).", "r²SCAN single point, 3 runs (13 atoms): from 8 s (160 k-points, spin-polarised, light settings) to 13 s (384 k-points) on 16 vCPUs (AMD EPYC), summing to 31 s.", "r²SCAN relaxation (13 atoms, 160 k-points, 6 steps): 16 s on 16 vCPUs (AMD EPYC).", "r²SCAN single point with band energies (13 atoms, 192 k-points, bands at 160 k-points): 32 s on 16 vCPUs (Intel Xeon).", "r²SCAN single point with density of states (13 atoms, 81 k-points, 648-point k-mesh for the density of states): 10 s on 16 vCPUs (AMD EPYC).", "r²SCAN+SOC single point with density of states (13 atoms, 81 k-points, 648-point k-mesh for the density of states): 26 s on 16 vCPUs (AMD EPYC).", "Together these used 35 vCPU-minutes."]}}